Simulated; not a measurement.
{"material": "amorphous Y₀.₈Be₀.₂O₁.₄ on Si", "family": "amorphous insulators on silicon, germanium and other cubic channels", "design": {"channel": "Si", "host": "Y", "guest": "Be", "share": 0.2, "nitrogen": 0}, "what": "one periodic stack of amorphous Y₀.₈Be₀.₂O₁.₄ and Si(001), with two interfaces", "formula": "Be10Y40O86Si88", "method": "A stack is periodic, with two abrupt interfaces on Si(001), and has no native oxide, interlayer, hydrogen or fixed charge. The insulator has just enough extra anions to take the electrons of the faces' cut bonds. The insulator was melted and quenched between the faces by the learned potential PET-MAD, with every mass set to 25 u, under restraints that keep the channel whole, its back bonds free of anions, the anions apart and the film unpolarised. Then r²SCAN relaxed it for up to about eight steps at one k-point, with the channel's inner planes held, and lined up the two sides by the potentials at their atoms. The insulator's edges are medians over 6 cells of the glass alone, which PET-MAD quenched and r²SCAN relaxed. They are from PBE0 with 1/ε∞ of exact exchange, in one snapshot of PET-MAD's zero-point and 300 K vibrations. The channel's edges are HSE06's at r²SCAN's lattice, with the valence edge raised as spin–orbit coupling raises r²SCAN's. The code is our DFT code, but for the channel's lattice and spin–orbit shift and the glass's ε∞, which are VASP's.", "check_against_measurements": {"summary": "This method failed its check, against internal photoemission from one group on 12 channels and photoemission from seven groups on silicon. Between channels, a change in the insulator's conduction edge over the channel's valence edge was 0.68 eV off (root mean square), where 0.5 was allowed and predicting no change gives 0.70. A change of insulator was 0.69 eV off for electrons, against 0.64, and 0.87 for holes, against 0.92. Without silica, both were about twice as far off as predicting no change. Against internal photoemission, the conduction edges of insulators other than silica lay 0.5 eV too low on silicon, on average, and 0.5 eV too high on germanium. Barriers for holes were 0.7 eV too high on average, and Al₂O₃'s and HfO₂'s on silicon 0.9 to 2.3 eV too high. Nine of the alloy channels weren't compared, SiGe among them. The channel's gap, which the barrier for electrons subtracts, is unchecked, as are the density, the permittivity and the bonds.", "properties": {}}, "caveats": ["The potential feels no long-range field, and it sets where the ions near the interface end up, and so the interface's dipole. Melting eight pairs again in r²SCAN moved their mean barriers by up to 0.7 eV, and the standard errors leave that out.", "A stack has a gap if r²SCAN gives it over 0.3 eV at its one k-point. The others are averaged in, and the mean is unsound if they are the majority.", "By our own rule, a cell is partly crystallised if its cations' strongest Bragg peak is over half a perfect crystal's. Glassy ones have 0.15 to 0.4 of it, and some lie between.", "The hybrid's gaps of these glasses can miss those of real films by about 2 eV either way. Silica's is 9.9 eV against a measured 8.9 (Afanas'ev and Stesmans, 2000)."], "against_photoemission": "This very pair wasn't compared. In the check's Y₂O₃ on Si, the insulator's conduction edge over the channel's valence edge is 0.13 eV below the median of 2 series of measurements (whose values span 0.4 eV), and the barrier for holes is 0.14 eV below the median of 2 series of measurements (whose values span 0.8 eV). This design may miss by another amount.", "this_stack": {"electron_barrier_ev": 2.261, "hole_barrier_ev": 2.643, "r2scan_gap_at_one_k_point_ev": 1.093}, "mean_of_all_stacks": {"electron_barrier_ev": 2.03, "hole_barrier_ev": 2.875, "percent_with_a_gap": 90.0}, "partly_crystallised": false, "strongest_bragg_peak_of_the_cations": 0.22, "mean_atom_of_the_channel_faces": {"bonds_to_insulator_anions": 2.0, "bonds_to_insulator_cations": 0.0, "bonds_along_the_face": 0.0, "share_with_under_four_bonds": 0.0}, "largest_force_left_ev_angstrom": 0.536, "quench_ps": 13.8, "structure_from_learned_potential": {"lattice_angstrom": [[10.88, 0.0, 0.0], [0.0, 10.88, 0.0], [0.0, 0.0, 31.636]], "sites_fractional": [["Si", 0.0334, 0.9999, 0.4343], ["Si", 0.2411, 0.2097, 0.4322], ["Si", 0.0146, 0.5148, 0.4302], ["Si", 0.2216, 0.7243, 0.4337], ["Si", 0.5302, 0.0135, 0.4292], ["Si", 0.7223, 0.2362, 0.4377], ["Si", 0.5085, 0.5147, 0.4267], ["Si", 0.7321, 0.7109, 0.4251], ["Si", 0.1311, 0.3674, 0.3923], ["Si", 0.3789, 0.1121, 0.3859], ["Si", 0.1272, 0.8673, 0.3863], ["Si", 0.3672, 0.6268, 0.3875], ["Si", 0.6235, 0.3691, 0.3877], ["Si", 0.8781, 0.1219, 0.3971], ["Si", 0.6349, 0.872, 0.3874], ["Si", 0.8801, 0.6157, 0.3829], ["Si", 0.9977, 0.2484, 0.3484], ["Si", 0.2496, 0.9942, 0.3432], ["Si", 0.9986, 0.7501, 0.3427], ["Si", 0.2483, 0.4943, 0.3452], ["Si", 0.4976, 0.2469, 0.3441], ["Si", 0.7577, 0.0031, 0.3465], ["Si", 0.4982, 0.7522, 0.345], ["Si", 0.7476, 0.4938, 0.3431], ["Si", 0.125, 0.125, 0.3009], ["Si", 0.375, 0.375, 0.3009], ["Si", 0.125, 0.625, 0.3009], ["Si", 0.375, 0.875, 0.3009], ["Si", 0.625, 0.125, 0.3009], ["Si", 0.875, 0.375, 0.3009], ["Si", 0.625, 0.625, 0.3009], ["Si", 0.875, 0.875, 0.3009], ["Si", 0.0, 0.0, 0.2579], ["Si", 0.25, 0.25, 0.2579], ["Si", 0.0, 0.5, 0.2579], ["Si", 0.25, 0.75, 0.2579], ["Si", 0.5, 0.0, 0.2579], ["Si", 0.75, 0.25, 0.2579], ["Si", 0.5, 0.5, 0.2579], ["Si", 0.75, 0.75, 0.2579], ["Si", 0.125, 0.375, 0.2149], ["Si", 0.375, 0.125, 0.2149], ["Si", 0.125, 0.875, 0.2149], ["Si", 0.375, 0.625, 0.2149], ["Si", 0.625, 0.375, 0.2149], ["Si", 0.875, 0.125, 0.2149], ["Si", 0.625, 0.875, 0.2149], ["Si", 0.875, 0.625, 0.2149], ["Si", 0.0, 0.25, 0.1719], ["Si", 0.25, 0.0, 0.1719], ["Si", 0.0, 0.75, 0.1719], ["Si", 0.25, 0.5, 0.1719], ["Si", 0.5, 0.25, 0.1719], ["Si", 0.75, 0.0, 0.1719], ["Si", 0.5, 0.75, 0.1719], ["Si", 0.75, 0.5, 0.1719], ["Si", 0.125, 0.125, 0.129], ["Si", 0.375, 0.375, 0.129], ["Si", 0.125, 0.625, 0.129], ["Si", 0.375, 0.875, 0.129], ["Si", 0.625, 0.125, 0.129], ["Si", 0.875, 0.375, 0.129], ["Si", 0.625, 0.625, 0.129], ["Si", 0.875, 0.875, 0.129], ["Si", 0.9933, 0.0081, 0.0852], ["Si", 0.244, 0.2582, 0.0851], ["Si", 0.9948, 0.5045, 0.0857], ["Si", 0.2435, 0.7574, 0.0873], ["Si", 0.5008, 0.0015, 0.0858], ["Si", 0.7444, 0.2583, 0.086], ["Si", 0.495, 0.5064, 0.0842], ["Si", 0.7434, 0.7558, 0.084], ["Si", 0.1144, 0.3809, 0.0401], ["Si", 0.3822, 0.1402, 0.0461], ["Si", 0.1236, 0.8867, 0.044], ["Si", 0.3648, 0.6379, 0.0427], ["Si", 0.6276, 0.389, 0.0412], ["Si", 0.8669, 0.136, 0.0418], ["Si", 0.6195, 0.88, 0.0378], ["Si", 0.8695, 0.6301, 0.0424], ["Si", 0.9672, 0.2754, 0.9956], ["Si", 0.2716, 0.0029, 0.0062], ["Si", 0.0025, 0.7532, 0.0029], ["Si", 0.2112, 0.5414, 0.0019], ["Si", 0.5152, 0.2515, 0.9998], ["Si", 0.7197, 0.0398, 0.9983], ["Si", 0.4634, 0.7781, 0.9958], ["Si", 0.7675, 0.4937, 0.9947], ["O", 0.0954, 0.5071, 0.6378], ["O", 0.9715, 0.307, 0.7236], ["O", 0.9117, 0.02, 0.6497], ["Y", 0.623, 0.2002, 0.7659], ["Y", 0.8147, 0.8593, 0.6224], ["O", 0.2595, 0.4992, 0.9552], ["O", 0.8401, 0.8699, 0.7773], ["O", 0.681, 0.0157, 0.6075], ["O", 0.7563, 0.3498, 0.7808], ["O", 0.7357, 0.2169, 0.8908], ["Y", 0.0559, 0.0237, 0.9204], ["Y", 0.597, 0.4179, 0.6069], ["O", 0.7917, 0.7178, 0.4717], ["O", 0.3162, 0.2246, 0.4762], ["Y", 0.9339, 0.4609, 0.7758], ["Y", 0.8128, 0.1862, 0.6222], ["Y", 0.3924, 0.7356, 0.8146], ["O", 0.2841, 0.7762, 0.4769], ["Y", 0.895, 0.9846, 0.716], ["O", 0.4911, 0.944, 0.4719], ["O", 0.9481, 0.65, 0.888], ["O", 0.4553, 0.477, 0.4732], ["O", 0.498, 0.3671, 0.7453], ["O", 0.7216, 0.3019, 0.4871], ["Y", 0.9152, 0.5146, 0.6012], ["Y", 0.5564, 0.2876, 0.8938], ["Y", 0.3942, 0.165, 0.596], ["O", 0.3043, 0.6297, 0.8708], ["O", 0.2132, 0.1597, 0.7042], ["O", 0.0071, 0.2305, 0.621], ["Y", 0.2962, 0.5061, 0.6218], ["Y", 0.6109, 0.9511, 0.5411], ["Y", 0.4024, 0.2757, 0.6915], ["O", 0.1319, 0.8535, 0.6288], ["Y", 0.32, 0.9786, 0.5076], ["Y", 0.1195, 0.1989, 0.7654], ["O", 0.9448, 0.0803, 0.7873], ["Y", 0.1284, 0.6694, 0.9107], ["O", 0.2472, 0.0515, 0.7862], ["O", 0.4317, 0.8464, 0.5478], ["O", 0.0847, 0.9111, 0.8306], ["Be", 0.3552, 0.4039, 0.7606], ["O", 0.3422, 0.3546, 0.8792], ["O", 0.5802, 0.4891, 0.8754], ["Y", 0.7705, 0.5259, 0.5032], ["O", 0.8518, 0.472, 0.8457], ["O", 0.7049, 0.0551, 0.8108], ["Y", 0.217, 0.4587, 0.8315], ["O", 0.1146, 0.6216, 0.4468], ["O", 0.0225, 0.2171, 0.9524], ["O", 0.7169, 0.789, 0.567], ["O", 0.9278, 0.46, 0.4664], ["O", 0.2829, 0.2982, 0.6323], ["O", 0.5521, 0.2228, 0.6403], ["O", 0.4609, 0.8069, 0.7439], ["Y", 0.2001, 0.3069, 0.924], ["O", 0.9387, 0.8197, 0.9625], ["O", 0.1424, 0.1012, 0.4469], ["O", 0.7743, 0.3855, 0.5641], ["Be", 0.6751, 0.6587, 0.5772], ["Y", 0.3563, 0.1597, 0.8349], ["O", 0.7165, 0.5544, 0.9522], ["Y", 0.7483, 0.6244, 0.8866], ["O", 0.2984, 0.6826, 0.6652], ["Y", 0.3144, 0.9613, 0.7273], ["O", 0.2516, 0.0258, 0.5713], ["O", 0.7629, 0.1631, 0.7056], ["O", 0.5333, 0.267, 0.824], ["Y", 0.3194, 0.8292, 0.6098], ["O", 0.9387, 0.9476, 0.5677], ["Be", 0.8243, 0.9988, 0.7965], ["O", 0.4996, 0.0845, 0.8903], ["O", 0.6243, 0.6079, 0.4398], ["O", 0.2284, 0.0753, 0.9642], ["O", 0.1067, 0.648, 0.9851], ["O", 0.4048, 0.9782, 0.6496], ["O", 0.2818, 0.432, 0.7152], ["O", 0.7079, 0.5888, 0.619], ["Y", 0.6983, 0.0207, 0.8828], ["O", 0.0941, 0.4535, 0.8882], ["O", 0.9097, 0.6859, 0.6433], ["Y", 0.5873, 0.4768, 0.8014], ["Y", 0.4258, 0.596, 0.7123], ["Y", 0.4286, 0.5445, 0.9161], ["Be", 0.997, 0.0159, 0.8301], ["Y", 0.087, 0.7079, 0.6744], ["O", 0.2099, 0.126, 0.8858], ["O", 0.9406, 0.616, 0.7301], ["O", 0.1708, 0.8616, 0.9193], ["O", 0.6358, 0.6034, 0.7327], ["O", 0.8436, 0.167, 0.5518], ["O", 0.3126, 0.6393, 0.5734], ["Y", 0.9037, 0.8078, 0.5176], ["Y", 0.0349, 0.7685, 0.7821], ["O", 0.9016, 0.6147, 0.5448], ["O", 0.4731, 0.4824, 0.6561], ["O", 0.7262, 0.8772, 0.6925], ["O", 0.4603, 0.3197, 0.9581], ["O", 0.8071, 0.3807, 0.6645], ["Y", 0.3436, 0.9605, 0.9117], ["Y", 0.7803, 0.5792, 0.6863], ["O", 0.6004, 0.5827, 0.5448], ["O", 0.8694, 0.3849, 0.9841], ["O", 0.9205, 0.0585, 0.8683], ["O", 0.4764, 0.1087, 0.5359], ["Be", 0.223, 0.9252, 0.8133], ["Be", 0.7884, 0.2776, 0.5325], ["Y", 0.1089, 0.3203, 0.6694], ["O", 0.452, 0.3511, 0.5649], ["O", 0.4812, 0.0979, 0.7271], ["Be", 0.8161, 0.8589, 0.9408], ["O", 0.2839, 0.3063, 0.7895], ["O", 0.6055, 0.1396, 0.4464], ["O", 0.4749, 0.7186, 0.9492], ["Be", 0.8397, 0.2876, 0.7033], ["O", 0.0198, 0.9197, 0.4764], ["O", 0.0567, 0.865, 0.7191], ["Y", 0.0769, 0.0348, 0.6069], ["Y", 0.8611, 0.2603, 0.8413], ["Y", 0.5886, 0.0297, 0.6704], ["O", 0.3455, 0.9167, 0.8445], ["Y", 0.6549, 0.7867, 0.7592], ["Be", 0.9802, 0.5304, 0.8613], ["O", 0.058, 0.5837, 0.8145], ["O", 0.3813, 0.539, 0.7853], ["O", 0.3735, 0.9008, 0.9861], ["O", 0.6137, 0.1419, 0.9848], ["O", 0.6016, 0.6877, 0.818], ["Be", 0.8603, 0.0366, 0.5385], ["Y", 0.4212, 0.6577, 0.52], ["O", 0.2352, 0.8095, 0.7785], ["Y", 0.4874, 0.2864, 0.5021], ["O", 0.0413, 0.3252, 0.812], ["O", 0.7414, 0.8234, 0.9024], ["O", 0.7793, 0.9699, 0.5073], ["O", 0.7803, 0.9952, 0.9536]]}, "structure_after_r2scan": {"lattice_angstrom": [[10.88, 0.0, 0.0], [0.0, 10.88, 0.0], [0.0, 0.0, 31.636]], "sites_fractional": [["Si", 0.0357, 0.0002, 0.4345], ["Si", 0.2419, 0.2115, 0.4319], ["Si", 0.0146, 0.5134, 0.4293], ["Si", 0.2241, 0.7193, 0.4341], ["Si", 0.5273, 0.0094, 0.4293], ["Si", 0.7212, 0.2313, 0.4383], ["Si", 0.5122, 0.5109, 0.4274], ["Si", 0.7334, 0.7095, 0.4256], ["Si", 0.1316, 0.3668, 0.3919], ["Si", 0.3784, 0.1118, 0.386], ["Si", 0.1295, 0.8658, 0.3872], ["Si", 0.37, 0.6235, 0.3881], ["Si", 0.6259, 0.3666, 0.388], ["Si", 0.8785, 0.12, 0.3976], ["Si", 0.6353, 0.8706, 0.3877], ["Si", 0.8801, 0.6161, 0.3826], ["Si", 0.9977, 0.2477, 0.3481], ["Si", 0.2494, 0.9937, 0.3432], ["Si", 0.9997, 0.7505, 0.3428], ["Si", 0.2485, 0.4944, 0.3451], ["Si", 0.4979, 0.2462, 0.3441], ["Si", 0.7571, 0.0024, 0.3463], ["Si", 0.4983, 0.7509, 0.3451], ["Si", 0.7476, 0.4938, 0.3431], ["Si", 0.125, 0.125, 0.3009], ["Si", 0.375, 0.375, 0.3009], ["Si", 0.125, 0.625, 0.3009], ["Si", 0.375, 0.875, 0.3009], ["Si", 0.625, 0.125, 0.3009], ["Si", 0.875, 0.375, 0.3009], ["Si", 0.625, 0.625, 0.3009], ["Si", 0.875, 0.875, 0.3009], ["Si", 0.0, 0.0, 0.2579], ["Si", 0.25, 0.25, 0.2579], ["Si", 0.0, 0.5, 0.2579], ["Si", 0.25, 0.75, 0.2579], ["Si", 0.5, 0.0, 0.2579], ["Si", 0.75, 0.25, 0.2579], ["Si", 0.5, 0.5, 0.2579], ["Si", 0.75, 0.75, 0.2579], ["Si", 0.125, 0.375, 0.2149], ["Si", 0.375, 0.125, 0.2149], ["Si", 0.125, 0.875, 0.2149], ["Si", 0.375, 0.625, 0.2149], ["Si", 0.625, 0.375, 0.2149], ["Si", 0.875, 0.125, 0.2149], ["Si", 0.625, 0.875, 0.2149], ["Si", 0.875, 0.625, 0.2149], ["Si", 0.0, 0.25, 0.1719], ["Si", 0.25, 0.0, 0.1719], ["Si", 0.0, 0.75, 0.1719], ["Si", 0.25, 0.5, 0.1719], ["Si", 0.5, 0.25, 0.1719], ["Si", 0.75, 0.0, 0.1719], ["Si", 0.5, 0.75, 0.1719], ["Si", 0.75, 0.5, 0.1719], ["Si", 0.125, 0.125, 0.129], ["Si", 0.375, 0.375, 0.129], ["Si", 0.125, 0.625, 0.129], ["Si", 0.375, 0.875, 0.129], ["Si", 0.625, 0.125, 0.129], ["Si", 0.875, 0.375, 0.129], ["Si", 0.625, 0.625, 0.129], ["Si", 0.875, 0.875, 0.129], ["Si", 0.994, 0.007, 0.0848], ["Si", 0.2436, 0.2578, 0.0853], ["Si", 0.9948, 0.5026, 0.0847], ["Si", 0.2458, 0.7546, 0.0868], ["Si", 0.502, 0.0001, 0.0863], ["Si", 0.7469, 0.2557, 0.0856], ["Si", 0.4968, 0.5041, 0.0841], ["Si", 0.746, 0.7526, 0.0838], ["Si", 0.113, 0.3756, 0.0386], ["Si", 0.3827, 0.1393, 0.0471], ["Si", 0.1237, 0.8832, 0.0438], ["Si", 0.3666, 0.6329, 0.0417], ["Si", 0.6278, 0.3842, 0.041], ["Si", 0.8691, 0.1341, 0.0402], ["Si", 0.6209, 0.8776, 0.0386], ["Si", 0.8682, 0.6257, 0.0402], ["Si", 0.967, 0.2722, 0.9922], ["Si", 0.2739, 0.0006, 0.0082], ["Si", 0.0075, 0.7472, 0.0021], ["Si", 0.2132, 0.5341, 0.001], ["Si", 0.5157, 0.2451, 0.9999], ["Si", 0.7187, 0.0356, 0.9984], ["Si", 0.4658, 0.7766, 0.9964], ["Si", 0.7649, 0.4859, 0.993], ["O", 0.0971, 0.4849, 0.6383], ["O", 0.978, 0.2799, 0.7269], ["O", 0.9186, 0.9898, 0.6539], ["Y", 0.6373, 0.1763, 0.7657], ["Y", 0.8159, 0.8343, 0.6254], ["O", 0.2622, 0.4909, 0.9541], ["O", 0.8487, 0.8347, 0.78], ["O", 0.6795, 0.989, 0.6138], ["O", 0.7591, 0.3484, 0.7556], ["O", 0.7507, 0.2053, 0.8949], ["Y", 0.0657, 0.9972, 0.9251], ["Y", 0.6062, 0.403, 0.6088], ["O", 0.7949, 0.7169, 0.472], ["O", 0.3149, 0.2343, 0.4757], ["Y", 0.9393, 0.4248, 0.7792], ["Y", 0.8172, 0.16, 0.6321], ["Y", 0.4013, 0.7094, 0.8168], ["O", 0.2855, 0.7652, 0.4786], ["Y", 0.9014, 0.9557, 0.7194], ["O", 0.4877, 0.9372, 0.4713], ["O", 0.9508, 0.6241, 0.8909], ["O", 0.4617, 0.4706, 0.474], ["O", 0.4982, 0.3431, 0.7463], ["O", 0.7235, 0.2932, 0.4878], ["Y", 0.9191, 0.5071, 0.6006], ["Y", 0.5691, 0.2773, 0.8934], ["Y", 0.3957, 0.1581, 0.5961], ["O", 0.3099, 0.6028, 0.8734], ["O", 0.2132, 0.1368, 0.7067], ["O", 0.0098, 0.2019, 0.6239], ["Y", 0.3, 0.4827, 0.6217], ["Y", 0.6131, 0.942, 0.5456], ["Y", 0.3984, 0.2475, 0.6946], ["O", 0.1318, 0.8229, 0.629], ["Y", 0.3245, 0.9582, 0.5108], ["Y", 0.1207, 0.1692, 0.7686], ["O", 0.9555, 0.0405, 0.7885], ["Y", 0.1366, 0.6546, 0.9095], ["O", 0.2511, 0.0247, 0.7907], ["O", 0.4373, 0.8311, 0.5498], ["O", 0.0907, 0.8821, 0.8354], ["Be", 0.359, 0.3803, 0.7624], ["O", 0.3528, 0.3241, 0.8788], ["O", 0.5803, 0.4766, 0.8762], ["Y", 0.7749, 0.5224, 0.5039], ["O", 0.8555, 0.4449, 0.8472], ["O", 0.708, 0.017, 0.8088], ["Y", 0.225, 0.4302, 0.8346], ["O", 0.114, 0.6197, 0.446], ["O", 0.0211, 0.2126, 0.9477], ["O", 0.7173, 0.7759, 0.5689], ["O", 0.9292, 0.4584, 0.4658], ["O", 0.2806, 0.2782, 0.6345], ["O", 0.5424, 0.1916, 0.644], ["O", 0.4649, 0.7866, 0.7496], ["Y", 0.2315, 0.2787, 0.9295], ["O", 0.9469, 0.8172, 0.9609], ["O", 0.1417, 0.1046, 0.4461], ["O", 0.7826, 0.3892, 0.5623], ["Be", 0.6751, 0.6451, 0.5793], ["Y", 0.3684, 0.1394, 0.8354], ["O", 0.7007, 0.5414, 0.9512], ["Y", 0.7483, 0.6135, 0.8847], ["O", 0.3007, 0.6537, 0.6668], ["Y", 0.3194, 0.9295, 0.7306], ["O", 0.2598, 0.0045, 0.5766], ["O", 0.7697, 0.1351, 0.7087], ["O", 0.5567, 0.2541, 0.8241], ["Y", 0.3221, 0.8042, 0.6124], ["O", 0.9376, 0.9451, 0.5703], ["Be", 0.8342, 0.9657, 0.7983], ["O", 0.5116, 0.0702, 0.8888], ["O", 0.626, 0.6067, 0.4404], ["O", 0.2292, 0.0718, 0.9656], ["O", 0.1097, 0.6412, 0.9839], ["O", 0.4026, 0.9283, 0.6616], ["O", 0.284, 0.4104, 0.7178], ["O", 0.7087, 0.5762, 0.6218], ["Y", 0.7096, 0.0129, 0.8815], ["O", 0.0888, 0.4135, 0.8904], ["O", 0.9109, 0.6628, 0.6483], ["Y", 0.5933, 0.4561, 0.7992], ["Y", 0.4277, 0.568, 0.7131], ["Y", 0.4431, 0.5374, 0.9212], ["Be", 0.0075, 0.9922, 0.8327], ["Y", 0.0923, 0.6805, 0.6762], ["O", 0.2253, 0.103, 0.8876], ["O", 0.9467, 0.5848, 0.7351], ["O", 0.1849, 0.8421, 0.9228], ["O", 0.6333, 0.5851, 0.7335], ["O", 0.8074, 0.1568, 0.5597], ["O", 0.3196, 0.6211, 0.5751], ["Y", 0.9061, 0.8077, 0.518], ["Y", 0.0409, 0.7405, 0.7844], ["O", 0.9066, 0.6145, 0.5457], ["O", 0.4762, 0.4599, 0.657], ["O", 0.7291, 0.8539, 0.6966], ["O", 0.4553, 0.3093, 0.9576], ["O", 0.8048, 0.354, 0.6655], ["Y", 0.356, 0.9425, 0.9129], ["Y", 0.7848, 0.5462, 0.6906], ["O", 0.6022, 0.5703, 0.5466], ["O", 0.8673, 0.3793, 0.979], ["O", 0.9416, 0.0468, 0.8726], ["O", 0.4739, 0.097, 0.5362], ["Be", 0.2292, 0.8974, 0.8174], ["Be", 0.7821, 0.2717, 0.5356], ["Y", 0.1066, 0.3004, 0.6716], ["O", 0.4574, 0.3376, 0.567], ["O", 0.486, 0.076, 0.7319], ["Be", 0.8188, 0.8513, 0.9407], ["O", 0.2896, 0.2811, 0.791], ["O", 0.6019, 0.1366, 0.4463], ["O", 0.4753, 0.726, 0.9479], ["Be", 0.8288, 0.2767, 0.7146], ["O", 0.0234, 0.9209, 0.477], ["O", 0.0665, 0.8379, 0.7217], ["Y", 0.0824, 0.011, 0.6112], ["Y", 0.9349, 0.2653, 0.8777], ["Y", 0.5841, 0.999, 0.6747], ["O", 0.3533, 0.8866, 0.8478], ["Y", 0.6592, 0.7654, 0.7606], ["Be", 0.9851, 0.5108, 0.8625], ["O", 0.0661, 0.5591, 0.8198], ["O", 0.3883, 0.514, 0.7877], ["O", 0.3775, 0.9013, 0.9881], ["O", 0.6139, 0.1376, 0.9835], ["O", 0.6148, 0.6631, 0.8203], ["Be", 0.8514, 0.033, 0.5439], ["Y", 0.4262, 0.6425, 0.521], ["O", 0.2409, 0.7819, 0.7826], ["Y", 0.4893, 0.277, 0.5021], ["O", 0.0503, 0.2947, 0.8171], ["O", 0.7516, 0.8133, 0.901], ["O", 0.7785, 0.9649, 0.5105], ["O", 0.7777, 0.9843, 0.9541]]}, "definitions": "The barrier for holes is the channel's valence edge less the insulator's, and that for electrons is the insulator's conduction edge less the channel's. By our own rule, the glass's valence edge passes over one filled level for every 20 anions, which in oxides usually puts it 0.2 to 0.7 eV under the highest, and with nitrogen can put it further. Its conduction edge passes over up to as many empty levels that are spread over fewer than ten atoms.", "run_times": ["r²SCAN and HSE06 on the channel's crystal in our DFT code (8 atoms): 26 s on 16 vCPUs (Intel Xeon).", "melt, quench and vibrations of the glass with PET-MAD, 6 runs (108 atoms): 1,020 to 1,304 s each on 4 vCPUs (Intel Xeon).", "r²SCAN relaxation of the glass in our DFT code, 6 runs (108 atoms): 261 to 373 s each on 16 vCPUs (Intel Xeon).", "levels of the glass in our DFT code, once with HSE06 and twice with dielectric-dependent PBE0, 6 runs (108 atoms): 363 to 672 s each on 16 vCPUs (AMD EPYC, Intel Xeon).", "melt and quench of the insulator on the channel with PET-MAD, 10 runs (224 atoms): 457 to 1,661 s each on 16 vCPUs (AMD EPYC, Intel Xeon).", "r²SCAN relaxation of the stack in our DFT code, 10 runs (224 atoms): 122 to 315 s each on 16 vCPUs (AMD EPYC, Intel Xeon)."]}